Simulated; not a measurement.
{"formula": "Sn3(PO4)2", "space_group": "P2_1/c", "property": "infrared spectrum", "method": {"name": "r²SCAN, from the harmonic vibrations at Γ and the Born charges", "program": "dft", "known_error": "In our tests of r²SCAN on 200 measured infrared and Raman lines of 41 crystals, half of the frequencies were within 1.6% and nine in ten within 7%, soft ones worst, but no intensity was compared with a measurement."}, "notes": ["By symmetry, the optical modes are 39Ag + 39Bg, seen in Raman spectra alone; and 38Au + 37Bu, seen in infrared spectra alone.", "Only a few kinds of bond are examined in naming a mode's motion, so it may also stretch others.", "The lines are at their harmonic, transverse frequencies. Stability away from Γ wasn't calculated. Intensities are areas, averaged over directions and for a mole of the formula as it's written. A relative one has the largest as 100, and is null where symmetry forbids the line. Brackets give the direction of the field that is absorbed. Only the main shares of the kinetic energy are given.", "The values leave out spin–orbit coupling.", "The remaining notes are on the crystal's structure and ground state.", "The gap in r²SCAN is typically 20 to 30% too narrow, by our tests."], "caution": "Some of these results are doubtful; see the notes after them.", "structure": {"cell": {"a": 11.161, "b": 4.864, "c": 16.607, "beta": 93.48}, "sites": [["Sn", "4e", 0.0242, 0.2188, 0.3654], ["Sn", "4e", 0.3021, 0.7535, 0.7849], ["Sn", "4e", 0.3563, 0.1278, 0.5368], ["P", "4e", 0.1493, 0.694, 0.4753], ["P", "4e", 0.4775, 0.2197, 0.8515], ["O", "4e", 0.0529, 0.6722, 0.9178], ["O", "4e", 0.1241, 0.7353, 0.5644], ["O", "4e", 0.1505, 0.1165, 0.9542], ["O", "4e", 0.2751, 0.6872, 0.9623], ["O", "4e", 0.3713, 0.1473, 0.3031], ["O", "4e", 0.4, 0.7053, 0.179], ["O", "4e", 0.4556, 0.5917, 0.3513], ["O", "4e", 0.4858, 0.1703, 0.4403]], "relaxed_in": "r²SCAN", "starting_structure": "a measured one from the Crystallography Open Database"}, "values": {"infrared_active_lines": 75, "strongest_line_cm-1": 1009, "its_intensity_km_per_mol": 1399, "total_intensity_km_per_mol": 10590, "highest_polar_longitudinal_frequency_cm-1": 1154, "lines": [{"frequency_cm-1": 20, "symmetry": "Au (∥ b)", "relative_intensity": 0, "raman_active": false, "kinetic_energy": "Sn 68%, O 22%"}, {"frequency_cm-1": 27, "symmetry": "Bu (⊥ b)", "relative_intensity": 0, "raman_active": false, "kinetic_energy": "Sn 65%, O 23%"}, {"frequency_cm-1": 35, "symmetry": "Bg", "relative_intensity": null, "raman_active": true, "kinetic_energy": "Sn 65%, O 24%"}, {"frequency_cm-1": 36, "symmetry": "Au (∥ b)", "relative_intensity": 0, "raman_active": false, "kinetic_energy": "Sn 63%, O 25%"}, {"frequency_cm-1": 39, "symmetry": "Ag", "relative_intensity": null, "raman_active": true, "kinetic_energy": "Sn 70%, O 21%"}, {"frequency_cm-1": 42, "symmetry": "Au (∥ b)", "relative_intensity": 0, "raman_active": false, "kinetic_energy": "Sn 65%, O 24%"}, {"frequency_cm-1": 45, "symmetry": "Bu (⊥ b)", "relative_intensity": 0, "raman_active": false, "kinetic_energy": "Sn 68%, O 21%"}, {"frequency_cm-1": 49, "symmetry": "Ag", "relative_intensity": null, "raman_active": true, "kinetic_energy": "Sn 68%, O 22%"}, {"frequency_cm-1": 52, "symmetry": "Bg", "relative_intensity": null, "raman_active": true, "kinetic_energy": "Sn 76%, O 16%"}, {"frequency_cm-1": 53, "symmetry": "Bu (⊥ b)", "relative_intensity": 0, "raman_active": false, "kinetic_energy": "Sn 71%, O 21%"}, {"frequency_cm-1": 55, "symmetry": "Bg", "relative_intensity": null, "raman_active": true, "kinetic_energy": "Sn 70%, O 21%"}, {"frequency_cm-1": 59, "symmetry": "Ag", "relative_intensity": null, "raman_active": true, "kinetic_energy": "Sn 80%"}, {"frequency_cm-1": 59, "symmetry": "Au (∥ b)", "relative_intensity": 0, "raman_active": false, "kinetic_energy": "Sn 78%, O 16%"}, {"frequency_cm-1": 65, "symmetry": "Bu (⊥ b)", "relative_intensity": 0, "raman_active": false, "kinetic_energy": "Sn 63%, O 27%"}, {"frequency_cm-1": 66, "symmetry": "Bg", "relative_intensity": null, "raman_active": true, "kinetic_energy": "Sn 73%, O 18%"}, {"frequency_cm-1": 70, "symmetry": "Ag", "relative_intensity": null, "raman_active": true, "kinetic_energy": "Sn 77%, O 16%"}, {"frequency_cm-1": 78, "symmetry": "Bg", "relative_intensity": null, "raman_active": true, "kinetic_energy": "Sn 66%, O 31%"}, {"frequency_cm-1": 79, "symmetry": "Ag", "relative_intensity": null, "raman_active": true, "kinetic_energy": "Sn 80%, O 17%"}, {"frequency_cm-1": 83, "symmetry": "Au (∥ b)", "relative_intensity": 0, "raman_active": false, "kinetic_energy": "Sn 75%, O 18%"}, {"frequency_cm-1": 87, "symmetry": "Bg", "relative_intensity": null, "raman_active": true, "kinetic_energy": "Sn 76%, O 18%"}, {"frequency_cm-1": 95, "symmetry": "Ag", "relative_intensity": null, "raman_active": true, "kinetic_energy": "O 54%, Sn 43%"}, {"frequency_cm-1": 97, "symmetry": "Bu (⊥ b)", "relative_intensity": 2, "raman_active": false, "kinetic_energy": "Sn 76%, O 23%"}, {"frequency_cm-1": 98, "symmetry": "Au (∥ b)", "relative_intensity": 0, "raman_active": false, "kinetic_energy": "Sn 77%, O 23%"}, {"frequency_cm-1": 99, "symmetry": "Bg", "relative_intensity": null, "raman_active": true, "kinetic_energy": "O 48%, Sn 47%"}, {"frequency_cm-1": 100, "symmetry": "Ag", "relative_intensity": null, "raman_active": true, "kinetic_energy": "Sn 50%, O 48%"}, {"frequency_cm-1": 101, "symmetry": "Bg", "relative_intensity": null, "raman_active": true, "kinetic_energy": "Sn 50%, O 49%"}, {"frequency_cm-1": 103, "symmetry": "Bu (⊥ b)", "relative_intensity": 2, "raman_active": false, "kinetic_energy": "Sn 85%"}, {"frequency_cm-1": 105, "symmetry": "Au (∥ b)", "relative_intensity": 0, "raman_active": false, "kinetic_energy": "Sn 89%"}, {"frequency_cm-1": 109, "symmetry": "Ag", "relative_intensity": null, "raman_active": true, "kinetic_energy": "O 52%, Sn 40%"}, {"frequency_cm-1": 111, "symmetry": "Au (∥ b)", "relative_intensity": 0, "raman_active": false, "kinetic_energy": "O 75%"}, {"frequency_cm-1": 114, "symmetry": "Bu (⊥ b)", "relative_intensity": 0, "raman_active": false, "kinetic_energy": "Sn 55%, O 42%"}, {"frequency_cm-1": 115, "symmetry": "Ag", "relative_intensity": null, "raman_active": true, "kinetic_energy": "Sn 46%, O 40%"}, {"frequency_cm-1": 116, "symmetry": "Bg", "relative_intensity": null, "raman_active": true, "kinetic_energy": "O 44%, Sn 42%"}, {"frequency_cm-1": 122, "symmetry": "Bu (⊥ b)", "relative_intensity": 0, "raman_active": false, "kinetic_energy": "O 66%, Sn 33%", "motion": "turns PO₄ groups"}, {"frequency_cm-1": 126, "symmetry": "Ag", "relative_intensity": null, "raman_active": true, "kinetic_energy": "O 46%, Sn 44%"}, {"frequency_cm-1": 126, "symmetry": "Bg", "relative_intensity": null, "raman_active": true, "kinetic_energy": "O 80%, Sn 17%", "motion": "turns PO₄ groups"}, {"frequency_cm-1": 132, "symmetry": "Au (∥ b)", "relative_intensity": 2, "raman_active": false, "kinetic_energy": "O 63%, Sn 28%"}, {"frequency_cm-1": 137, "symmetry": "Ag", "relative_intensity": null, "raman_active": true, "kinetic_energy": "O 65%, Sn 26%"}, {"frequency_cm-1": 139, "symmetry": "Bg", "relative_intensity": null, "raman_active": true, "kinetic_energy": "O 64%, Sn 28%"}, {"frequency_cm-1": 140, "symmetry": "Bu (⊥ b)", "relative_intensity": 5, "raman_active": false, "kinetic_energy": "O 55%, Sn 38%"}, {"frequency_cm-1": 147, "symmetry": "Au (∥ b)", "relative_intensity": 0, "raman_active": false, "kinetic_energy": "Sn 62%, O 36%"}, {"frequency_cm-1": 150, "symmetry": "Ag", "relative_intensity": null, "raman_active": true, "kinetic_energy": "O 49%, Sn 46%"}, {"frequency_cm-1": 150, "symmetry": "Bg", "relative_intensity": null, "raman_active": true, "kinetic_energy": "Sn 64%, O 33%"}, {"frequency_cm-1": 156, "symmetry": "Bg", "relative_intensity": null, "raman_active": true, "kinetic_energy": "Sn 62%, O 31%"}, {"frequency_cm-1": 158, "symmetry": "Ag", "relative_intensity": null, "raman_active": true, "kinetic_energy": "Sn 50%, O 44%"}, {"frequency_cm-1": 165, "symmetry": "Au (∥ b)", "relative_intensity": 1, "raman_active": false, "kinetic_energy": "O 79%"}, {"frequency_cm-1": 167, "symmetry": "Bu (⊥ b)", "relative_intensity": 4, "raman_active": false, "kinetic_energy": "O 70%, Sn 18%"}, {"frequency_cm-1": 170, "symmetry": "Bg", "relative_intensity": null, "raman_active": true, "kinetic_energy": "O 69%, Sn 16%"}, {"frequency_cm-1": 170, "symmetry": "Ag", "relative_intensity": null, "raman_active": true, "kinetic_energy": "O 51%, Sn 41%"}, {"frequency_cm-1": 178, "symmetry": "Bu (⊥ b)", "relative_intensity": 4, "raman_active": false, "kinetic_energy": "O 83%", "motion": "turns PO₄ groups"}, {"frequency_cm-1": 180, "symmetry": "Au (∥ b)", "relative_intensity": 0, "raman_active": false, "kinetic_energy": "O 77%", "motion": "turns PO₄ groups"}, {"frequency_cm-1": 183, "symmetry": "Au (∥ b)", "relative_intensity": 3, "raman_active": false, "kinetic_energy": "O 71%, Sn 23%"}, {"frequency_cm-1": 185, "symmetry": "Ag", "relative_intensity": null, "raman_active": true, "kinetic_energy": "O 76%, Sn 18%", "motion": "turns PO₄ groups"}, {"frequency_cm-1": 187, "symmetry": "Bu (⊥ b)", "relative_intensity": 0, "raman_active": false, "kinetic_energy": "O 71%, Sn 21%"}, {"frequency_cm-1": 193, "symmetry": "Au (∥ b)", "relative_intensity": 5, "raman_active": false, "kinetic_energy": "O 75%, Sn 19%", "motion": "turns PO₄ groups"}, {"frequency_cm-1": 202, "symmetry": "Bu (⊥ b)", "relative_intensity": 12, "raman_active": false, "kinetic_energy": "O 66%, Sn 25%"}, {"frequency_cm-1": 207, "symmetry": "Bg", "relative_intensity": null, "raman_active": true, "kinetic_energy": "O 63%, Sn 24%"}, {"frequency_cm-1": 209, "symmetry": "Bu (⊥ b)", "relative_intensity": 8, "raman_active": false, "kinetic_energy": "O 60%, Sn 24%, P 16%", "motion": "shifts PO₄ groups"}, {"frequency_cm-1": 212, "symmetry": "Bg", "relative_intensity": null, "raman_active": true, "kinetic_energy": "O 58%, P 21%, Sn 21%", "motion": "shifts PO₄ groups"}, {"frequency_cm-1": 215, "symmetry": "Ag", "relative_intensity": null, "raman_active": true, "kinetic_energy": "O 58%, Sn 21%, P 21%", "motion": "shifts PO₄ groups"}, {"frequency_cm-1": 215, "symmetry": "Au (∥ b)", "relative_intensity": 2, "raman_active": false, "kinetic_energy": "O 53%, Sn 31%, P 17%", "motion": "shifts PO₄ groups"}, {"frequency_cm-1": 221, "symmetry": "Bu (⊥ b)", "relative_intensity": 12, "raman_active": false, "kinetic_energy": "O 60%, Sn 27%"}, {"frequency_cm-1": 226, "symmetry": "Bg", "relative_intensity": null, "raman_active": true, "kinetic_energy": "O 69%, Sn 18%"}, {"frequency_cm-1": 228, "symmetry": "Ag", "relative_intensity": null, "raman_active": true, "kinetic_energy": "O 60%, Sn 22%, P 18%", "motion": "shifts PO₄ groups"}, {"frequency_cm-1": 230, "symmetry": "Au (∥ b)", "relative_intensity": 18, "raman_active": false, "kinetic_energy": "O 54%, Sn 31%, P 15%", "motion": "shifts PO₄ groups"}, {"frequency_cm-1": 265, "symmetry": "Bu (⊥ b)", "relative_intensity": 14, "raman_active": false, "kinetic_energy": "O 77%, Sn 17%", "motion": "turns PO₄ groups"}, {"frequency_cm-1": 273, "symmetry": "Au (∥ b)", "relative_intensity": 0, "raman_active": false, "kinetic_energy": "O 72%, P 15%", "motion": "stretches Sn–O"}, {"frequency_cm-1": 286, "symmetry": "Au (∥ b)", "relative_intensity": 6, "raman_active": false, "kinetic_energy": "O 65%, Sn 25%"}, {"frequency_cm-1": 288, "symmetry": "Bu (⊥ b)", "relative_intensity": 10, "raman_active": false, "kinetic_energy": "O 66%, Sn 25%"}, {"frequency_cm-1": 288, "symmetry": "Ag", "relative_intensity": null, "raman_active": true, "kinetic_energy": "O 75%", "motion": "stretches Sn–O"}, {"frequency_cm-1": 294, "symmetry": "Bg", "relative_intensity": null, "raman_active": true, "kinetic_energy": "O 72%, Sn 18%"}, {"frequency_cm-1": 304, "symmetry": "Ag", "relative_intensity": null, "raman_active": true, "kinetic_energy": "O 67%, Sn 22%"}, {"frequency_cm-1": 310, "symmetry": "Bg", "relative_intensity": null, "raman_active": true, "kinetic_energy": "O 71%, Sn 19%", "motion": "stretches Sn–O"}, {"frequency_cm-1": 314, "symmetry": "Ag", "relative_intensity": null, "raman_active": true, "kinetic_energy": "O 76%", "motion": "stretches Sn–O"}, {"frequency_cm-1": 317, "symmetry": "Bg", "relative_intensity": null, "raman_active": true, "kinetic_energy": "O 71%, Sn 17%", "motion": "stretches Sn–O"}, {"frequency_cm-1": 324, "symmetry": "Bu (⊥ b)", "relative_intensity": 25, "raman_active": false, "kinetic_energy": "O 64%, Sn 18%, P 17%", "motion": "stretches Sn–O"}, {"frequency_cm-1": 328, "symmetry": "Au (∥ b)", "relative_intensity": 0, "raman_active": false, "kinetic_energy": "O 72%, Sn 16%"}, {"frequency_cm-1": 343, "symmetry": "Au (∥ b)", "relative_intensity": 0, "raman_active": false, "kinetic_energy": "O 96%", "motion": "bends PO₄ groups"}, {"frequency_cm-1": 345, "symmetry": "Bg", "relative_intensity": null, "raman_active": true, "kinetic_energy": "O 71%, Sn 15%", "motion": "stretches Sn–O"}, {"frequency_cm-1": 346, "symmetry": "Ag", "relative_intensity": null, "raman_active": true, "kinetic_energy": "O 97%", "motion": "bends PO₄ groups"}, {"frequency_cm-1": 351, "symmetry": "Ag", "relative_intensity": null, "raman_active": true, "kinetic_energy": "O 72%"}, {"frequency_cm-1": 361, "symmetry": "Bu (⊥ b)", "relative_intensity": 7, "raman_active": false, "kinetic_energy": "O 75%", "motion": "stretches Sn–O"}, {"frequency_cm-1": 362, "symmetry": "Au (∥ b)", "relative_intensity": 6, "raman_active": false, "kinetic_energy": "O 82%", "motion": "bends PO₄ groups"}, {"frequency_cm-1": 364, "symmetry": "Bu (⊥ b)", "relative_intensity": 0, "raman_active": false, "kinetic_energy": "O 98%", "motion": "bends PO₄ groups"}, {"frequency_cm-1": 365, "symmetry": "Bg", "relative_intensity": null, "raman_active": true, "kinetic_energy": "O 98%", "motion": "bends PO₄ groups"}, {"frequency_cm-1": 368, "symmetry": "Bu (⊥ b)", "relative_intensity": 1, "raman_active": false, "kinetic_energy": "O 92%", "motion": "bends PO₄ groups"}, {"frequency_cm-1": 371, "symmetry": "Ag", "relative_intensity": null, "raman_active": true, "kinetic_energy": "O 97%", "motion": "bends PO₄ groups"}, {"frequency_cm-1": 371, "symmetry": "Au (∥ b)", "relative_intensity": 0, "raman_active": false, "kinetic_energy": "O 82%"}, {"frequency_cm-1": 372, "symmetry": "Bg", "relative_intensity": null, "raman_active": true, "kinetic_energy": "O 98%", "motion": "bends PO₄ groups"}, {"frequency_cm-1": 447, "symmetry": "Bu (⊥ b)", "relative_intensity": 4, "raman_active": false, "kinetic_energy": "O 94%", "motion": "bends PO₄ groups"}, {"frequency_cm-1": 453, "symmetry": "Bg", "relative_intensity": null, "raman_active": true, "kinetic_energy": "O 96%", "motion": "bends PO₄ groups"}, {"frequency_cm-1": 453, "symmetry": "Au (∥ b)", "relative_intensity": 2, "raman_active": false, "kinetic_energy": "O 93%", "motion": "bends PO₄ groups"}, {"frequency_cm-1": 453, "symmetry": "Ag", "relative_intensity": null, "raman_active": true, "kinetic_energy": "O 95%", "motion": "bends PO₄ groups"}, {"frequency_cm-1": 462, "symmetry": "Bg", "relative_intensity": null, "raman_active": true, "kinetic_energy": "O 92%", "motion": "bends PO₄ groups"}, {"frequency_cm-1": 463, "symmetry": "Bu (⊥ b)", "relative_intensity": 0, "raman_active": false, "kinetic_energy": "O 89%", "motion": "bends PO₄ groups"}, {"frequency_cm-1": 464, "symmetry": "Ag", "relative_intensity": null, "raman_active": true, "kinetic_energy": "O 94%", "motion": "bends PO₄ groups"}, {"frequency_cm-1": 469, "symmetry": "Au (∥ b)", "relative_intensity": 4, "raman_active": false, "kinetic_energy": "O 92%", "motion": "bends PO₄ groups"}, {"frequency_cm-1": 524, "symmetry": "Bu (⊥ b)", "relative_intensity": 3, "raman_active": false, "kinetic_energy": "O 73%, P 27%", "motion": "bends PO₄ groups"}, {"frequency_cm-1": 528, "symmetry": "Bu (⊥ b)", "relative_intensity": 6, "raman_active": false, "kinetic_energy": "O 69%, P 30%", "motion": "bends PO₄ groups"}, {"frequency_cm-1": 531, "symmetry": "Au (∥ b)", "relative_intensity": 6, "raman_active": false, "kinetic_energy": "O 69%, P 30%", "motion": "bends PO₄ groups"}, {"frequency_cm-1": 532, "symmetry": "Bg", "relative_intensity": null, "raman_active": true, "kinetic_energy": "O 70%, P 29%", "motion": "bends PO₄ groups"}, {"frequency_cm-1": 537, "symmetry": "Ag", "relative_intensity": null, "raman_active": true, "kinetic_energy": "O 70%, P 29%", "motion": "bends PO₄ groups"}, {"frequency_cm-1": 538, "symmetry": "Bg", "relative_intensity": null, "raman_active": true, "kinetic_energy": "O 70%, P 29%", "motion": "bends PO₄ groups"}, {"frequency_cm-1": 539, "symmetry": "Au (∥ b)", "relative_intensity": 2, "raman_active": false, "kinetic_energy": "O 73%, P 25%", "motion": "bends PO₄ groups"}, {"frequency_cm-1": 543, "symmetry": "Ag", "relative_intensity": null, "raman_active": true, "kinetic_energy": "O 70%, P 28%", "motion": "bends PO₄ groups"}, {"frequency_cm-1": 561, "symmetry": "Ag", "relative_intensity": null, "raman_active": true, "kinetic_energy": "O 76%, P 23%", "motion": "bends PO₄ groups"}, {"frequency_cm-1": 561, "symmetry": "Au (∥ b)", "relative_intensity": 4, "raman_active": false, "kinetic_energy": "O 78%, P 21%", "motion": "bends PO₄ groups"}, {"frequency_cm-1": 561, "symmetry": "Bg", "relative_intensity": null, "raman_active": true, "kinetic_energy": "O 76%, P 22%", "motion": "bends PO₄ groups"}, {"frequency_cm-1": 563, "symmetry": "Bu (⊥ b)", "relative_intensity": 2, "raman_active": false, "kinetic_energy": "O 77%, P 21%", "motion": "bends PO₄ groups"}, {"frequency_cm-1": 570, "symmetry": "Bu (⊥ b)", "relative_intensity": 2, "raman_active": false, "kinetic_energy": "O 76%, P 22%", "motion": "bends PO₄ groups"}, {"frequency_cm-1": 573, "symmetry": "Au (∥ b)", "relative_intensity": 2, "raman_active": false, "kinetic_energy": "O 76%, P 22%", "motion": "bends PO₄ groups"}, {"frequency_cm-1": 579, "symmetry": "Ag", "relative_intensity": null, "raman_active": true, "kinetic_energy": "O 74%, P 24%", "motion": "bends PO₄ groups"}, {"frequency_cm-1": 582, "symmetry": "Bg", "relative_intensity": null, "raman_active": true, "kinetic_energy": "O 75%, P 23%", "motion": "bends PO₄ groups"}, {"frequency_cm-1": 605, "symmetry": "Bu (⊥ b)", "relative_intensity": 27, "raman_active": false, "kinetic_energy": "O 74%, P 25%", "motion": "bends PO₄ groups"}, {"frequency_cm-1": 606, "symmetry": "Bg", "relative_intensity": null, "raman_active": true, "kinetic_energy": "O 75%, P 24%", "motion": "bends PO₄ groups"}, {"frequency_cm-1": 607, "symmetry": "Ag", "relative_intensity": null, "raman_active": true, "kinetic_energy": "O 76%, P 23%", "motion": "bends PO₄ groups"}, {"frequency_cm-1": 611, "symmetry": "Au (∥ b)", "relative_intensity": 0, "raman_active": false, "kinetic_energy": "O 78%, P 21%", "motion": "bends PO₄ groups"}, {"frequency_cm-1": 626, "symmetry": "Ag", "relative_intensity": null, "raman_active": true, "kinetic_energy": "O 77%, P 22%", "motion": "bends PO₄ groups"}, {"frequency_cm-1": 632, "symmetry": "Bg", "relative_intensity": null, "raman_active": true, "kinetic_energy": "O 79%, P 20%", "motion": "bends PO₄ groups"}, {"frequency_cm-1": 634, "symmetry": "Au (∥ b)", "relative_intensity": 10, "raman_active": false, "kinetic_energy": "O 77%, P 22%", "motion": "bends PO₄ groups"}, {"frequency_cm-1": 637, "symmetry": "Bu (⊥ b)", "relative_intensity": 4, "raman_active": false, "kinetic_energy": "O 78%, P 21%", "motion": "bends PO₄ groups"}, {"frequency_cm-1": 917, "symmetry": "Bu (⊥ b)", "relative_intensity": 61, "raman_active": false, "kinetic_energy": "O 68%, P 32%", "motion": "stretches P–O antisymmetrically"}, {"frequency_cm-1": 948, "symmetry": "Au (∥ b)", "relative_intensity": 6, "raman_active": false, "kinetic_energy": "O 80%, P 20%", "motion": "stretches P–O"}, {"frequency_cm-1": 953, "symmetry": "Au (∥ b)", "relative_intensity": 11, "raman_active": false, "kinetic_energy": "O 90%", "motion": "stretches P–O"}, {"frequency_cm-1": 953, "symmetry": "Bu (⊥ b)", "relative_intensity": 0, "raman_active": false, "kinetic_energy": "O 90%", "motion": "stretches P–O"}, {"frequency_cm-1": 954, "symmetry": "Bg", "relative_intensity": null, "raman_active": true, "kinetic_energy": "O 85%, P 15%", "motion": "stretches P–O"}, {"frequency_cm-1": 956, "symmetry": "Ag", "relative_intensity": null, "raman_active": true, "kinetic_energy": "O 82%, P 17%", "motion": "stretches P–O"}, {"frequency_cm-1": 956, "symmetry": "Bg", "relative_intensity": null, "raman_active": true, "kinetic_energy": "O 85%, P 15%", "motion": "stretches P–O"}, {"frequency_cm-1": 960, "symmetry": "Ag", "relative_intensity": null, "raman_active": true, "kinetic_energy": "O 86%", "motion": "stretches P–O"}, {"frequency_cm-1": 976, "symmetry": "Bu (⊥ b)", "relative_intensity": 10, "raman_active": false, "kinetic_energy": "O 65%, P 35%", "motion": "stretches P–O antisymmetrically"}, {"frequency_cm-1": 976, "symmetry": "Au (∥ b)", "relative_intensity": 78, "raman_active": false, "kinetic_energy": "O 65%, P 35%", "motion": "stretches P–O antisymmetrically"}, {"frequency_cm-1": 979, "symmetry": "Ag", "relative_intensity": null, "raman_active": true, "kinetic_energy": "O 73%, P 27%", "motion": "stretches P–O"}, {"frequency_cm-1": 980, "symmetry": "Bg", "relative_intensity": null, "raman_active": true, "kinetic_energy": "O 73%, P 26%", "motion": "stretches P–O"}, {"frequency_cm-1": 981, "symmetry": "Bu (⊥ b)", "relative_intensity": 30, "raman_active": false, "kinetic_energy": "O 90%", "motion": "stretches P–O"}, {"frequency_cm-1": 996, "symmetry": "Au (∥ b)", "relative_intensity": 14, "raman_active": false, "kinetic_energy": "O 75%, P 25%", "motion": "stretches P–O"}, {"frequency_cm-1": 998, "symmetry": "Bg", "relative_intensity": null, "raman_active": true, "kinetic_energy": "O 72%, P 28%", "motion": "stretches P–O antisymmetrically"}, {"frequency_cm-1": 1001, "symmetry": "Ag", "relative_intensity": null, "raman_active": true, "kinetic_energy": "O 71%, P 29%", "motion": "stretches P–O antisymmetrically"}, {"frequency_cm-1": 1009, "symmetry": "Bu (⊥ b)", "relative_intensity": 100, "raman_active": false, "kinetic_energy": "O 62%, P 38%", "motion": "stretches P–O antisymmetrically"}, {"frequency_cm-1": 1010, "symmetry": "Au (∥ b)", "relative_intensity": 4, "raman_active": false, "kinetic_energy": "O 62%, P 37%", "motion": "stretches P–O antisymmetrically"}, {"frequency_cm-1": 1013, "symmetry": "Ag", "relative_intensity": null, "raman_active": true, "kinetic_energy": "O 60%, P 40%", "motion": "stretches P–O antisymmetrically"}, {"frequency_cm-1": 1014, "symmetry": "Bg", "relative_intensity": null, "raman_active": true, "kinetic_energy": "O 60%, P 40%", "motion": "stretches P–O antisymmetrically"}, {"frequency_cm-1": 1019, "symmetry": "Ag", "relative_intensity": null, "raman_active": true, "kinetic_energy": "O 60%, P 40%", "motion": "stretches P–O antisymmetrically"}, {"frequency_cm-1": 1021, "symmetry": "Bg", "relative_intensity": null, "raman_active": true, "kinetic_energy": "O 58%, P 42%", "motion": "stretches P–O antisymmetrically"}, {"frequency_cm-1": 1021, "symmetry": "Au (∥ b)", "relative_intensity": 78, "raman_active": false, "kinetic_energy": "O 61%, P 39%", "motion": "stretches P–O antisymmetrically"}, {"frequency_cm-1": 1023, "symmetry": "Bu (⊥ b)", "relative_intensity": 4, "raman_active": false, "kinetic_energy": "O 58%, P 41%", "motion": "stretches P–O antisymmetrically"}, {"frequency_cm-1": 1044, "symmetry": "Ag", "relative_intensity": null, "raman_active": true, "kinetic_energy": "O 58%, P 42%", "motion": "stretches P–O antisymmetrically"}, {"frequency_cm-1": 1045, "symmetry": "Au (∥ b)", "relative_intensity": 0, "raman_active": false, "kinetic_energy": "O 57%, P 43%", "motion": "stretches P–O antisymmetrically"}, {"frequency_cm-1": 1061, "symmetry": "Bg", "relative_intensity": null, "raman_active": true, "kinetic_energy": "O 61%, P 39%", "motion": "stretches P–O antisymmetrically"}, {"frequency_cm-1": 1064, "symmetry": "Ag", "relative_intensity": null, "raman_active": true, "kinetic_energy": "O 60%, P 40%", "motion": "stretches P–O antisymmetrically"}, {"frequency_cm-1": 1084, "symmetry": "Bu (⊥ b)", "relative_intensity": 79, "raman_active": false, "kinetic_energy": "O 58%, P 42%", "motion": "stretches P–O antisymmetrically"}, {"frequency_cm-1": 1115, "symmetry": "Bg", "relative_intensity": null, "raman_active": true, "kinetic_energy": "O 57%, P 42%", "motion": "stretches P–O antisymmetrically"}, {"frequency_cm-1": 1120, "symmetry": "Bu (⊥ b)", "relative_intensity": 51, "raman_active": false, "kinetic_energy": "O 58%, P 42%", "motion": "stretches P–O antisymmetrically"}, {"frequency_cm-1": 1137, "symmetry": "Au (∥ b)", "relative_intensity": 0, "raman_active": false, "kinetic_energy": "O 59%, P 41%", "motion": "stretches P–O antisymmetrically"}]}, "ground_state": {"method": "r²SCAN", "program": "dft", "energy_above_hull_meV_per_atom": 0, "magnetic_order": "none"}, "notes_on_the_results": {"notes": ["The Born charges, as means over directions and each element's atoms, are 2.80 for Sn, 3.72 for P and −1.98 for O. A line's dipole needn't follow from the mean Born charges, since their principal values run from 2.39 to 3.65 for Sn and from −3.60 to −0.88 for O.", "The lowest vibration at Γ, at 20 cm⁻¹, is too near zero to tell whether the crystal would distort.", "The remaining notes are on the crystal's structure and ground state.", "An estimate puts this formula's other structure higher. It rests on a stored DFT result in the DFT code's r²SCAN+rVV10, shifted by a fit to the scale of the DFT code's r²SCAN. Only the shift depends on a structure that a learned potential relaxed."]}, "run_times": {"this_property": ["r²SCAN DFPT Γ-point phonons, permittivity and Born charges with their ground state (52 atoms, 12 k-points, further k-points of its own for the field's response): 2.7 min on 16 vCPUs (AMD EPYC)."]}}